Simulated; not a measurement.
{"formula": "RbMgF3", "space_group": "P6_3/mmc", "property": "effective masses", "method": {"name": "r²SCAN without spin–orbit coupling or phonons, as the bare bands' conductivity masses, averaged over each edge's carriers at 300 K", "program": "The DFT code and BoltzTraP2 26.3.1", "known_error": "We have no test on bands as narrow as its holes', whose masses depend strongly on the functional, and whose real carriers often hop as small polarons, while in our tests the electrons' masses of 12 semiconductors were 8% off HSE06's."}, "notes": ["A carrier's mass is the harmonic mean over directions.", "The distance to the next band is the least at one k-point, among the states within 0.1 eV of the edge.", "The remaining notes are on the crystal's structure and ground state.", "The gap of a halide in r²SCAN is typically 25 to 35% too narrow, by our tests."], "structure": {"cell": {"a": 5.827, "c": 14.191}, "sites": [["Rb", "2b", 0, 0, 0.25], ["Rb", "4f", "1/3", "2/3", 0.0977], ["Mg", "2a", 0, 0, 0], ["Mg", "4f", "1/3", "2/3", 0.6528], ["F", "6h", 0.5202, 0.0404, 0.25], ["F", "12k", 0.1659, 0.3318, 0.5797]], "relaxed_in": "r²SCAN", "starting_structure": "a calculated one from the Materials Project"}, "values": {"electron_mass_mₑ": 0.49, "electron_masses_by_direction_mₑ": {"in the ab plane": 0.49, "along c": 0.48}, "electron_density_of_states_mass_mₑ": 0.49, "effective_density_of_conduction_states_at_300_K_per_cm3": 8.5e+18, "conduction_bottom_at": "Γ", "distance_to_the_next_conduction_band_eV": 0.69, "hole_mass_mₑ": 11, "hole_masses_by_direction_mₑ": {"in the ab plane": 8.4, "along c": 33}, "hole_density_of_states_mass_mₑ": 10, "effective_density_of_valence_states_at_300_K_per_cm3": 8.5e+20, "valence_top_at": "Γ", "distance_to_the_next_valence_band_eV": 0.0}, "ground_state": {"method": "r²SCAN", "program": "dft", "energy_above_hull_meV_per_atom": 0, "magnetic_order": "none"}, "run_times": {"this_property": ["r²SCAN single point with band energies, 6 runs (30 atoms, 32 k-points): from 8 s (bands at 16 k-points) to 53 s (bands at 320 k-points) on 16 vCPUs (AMD EPYC), summing to 2.1 min.", "BoltzTraP2, band interpolation and Boltzmann transport (30 atoms, 15 bands, 109 irreducible k-points): 11 s on 4 vCPUs (AMD EPYC).", "Together these used 35 vCPU-minutes."]}}